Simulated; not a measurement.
{"formula": "Ca(AsF6)F", "space_group": "P-1", "property": "electronic permittivity and Born charges", "method": {"name": "HSE06 perturbation theory, with the ions held, on the structure from r²SCAN", "program": "dft", "known_error": "In our tests of HSE06 on 19 crystals without moments, the electronic permittivity was typically 2% from the measured one, and at worst 35% too low."}, "notes": ["The indices and the reflectance, at normal incidence, hold well below the gap and above the vibrations, and the polarisability is by Clausius and Mossotti's relation. A single permittivity is a mean over directions, and the single index and the reflectance follow from the mean electronic permittivity. The principal indices are listed lowest first, and the birefringence is their spread.", "Tensors have x along a and y in the plane of a and b, and a Born tensor is that of the atom at its site's listed position, with a row for each direction of the field. An element's sites are numbered in the structure's order.", "The structure's stability wasn't tested in HSE06.", "The remaining notes are on the crystal's structure and ground state.", "The gap of a halide in r²SCAN is typically 25 to 35% too narrow, by our tests."], "structure": {"cell": {"a": 4.507, "b": 7.399, "c": 7.159, "alpha": 75.01, "beta": 85.72, "gamma": 78.1}, "sites": [["Ca", "2i", 0.2203, 0.1572, 0.3344], ["As", "2i", 0.3224, 0.3141, 0.8113], ["F", "2i", 0.057, 0.1927, 0.9435], ["F", "2i", 0.0772, 0.5324, 0.8036], ["F", "2i", 0.1729, 0.3059, 0.5955], ["F", "2i", 0.2663, 0.9025, 0.593], ["F", "2i", 0.4119, 0.5635, 0.3111], ["F", "2i", 0.4314, 0.9023, 0.1898], ["F", "2i", 0.4622, 0.3114, 0.0337]], "relaxed_in": "r²SCAN", "starting_structure": "a guess, made by putting other elements into another crystal's structure, and relaxing or resizing it with learned potentials"}, "values": {"electronic_permittivity": 2.05, "refractive_index": 1.43, "principal_refractive_indices": [1.423, 1.436, 1.439], "birefringence": 0.015, "reflectance_below_the_gap": 0.032, "electronic_polarisability_Å3_per_formula_unit": 7.0, "electronic_permittivity_tensor": [[2.05, -0.02, -0.01], [-0.02, 2.05, -0.01], [-0.01, -0.01, 2.06]], "born_charges_e": [{"site": "Ca", "mean": 2.46, "tensor": [[2.39, -0.09, 0], [-0.12, 2.46, -0.07], [-0.06, -0.06, 2.52]]}, {"site": "As", "mean": 4.05, "tensor": [[3.96, -0.17, 0.04], [-0.13, 4.13, 0.11], [0.11, 0.1, 4.05]]}, {"site": "F1", "mean": -0.81, "tensor": [[-0.91, -0.13, 0.19], [-0.12, -0.67, 0.1], [0.17, 0.09, -0.87]]}, {"site": "F2", "mean": -0.95, "tensor": [[-0.81, 0.42, -0.06], [0.38, -1.4, 0.11], [-0.05, 0.1, -0.65]]}, {"site": "F3", "mean": -0.94, "tensor": [[-0.74, -0.1, -0.27], [-0.1, -0.77, -0.3], [-0.28, -0.32, -1.31]]}, {"site": "F4", "mean": -1.16, "tensor": [[-1.46, -0.02, 0.02], [-0.02, -0.96, 0.17], [0.01, 0.18, -1.06]]}, {"site": "F5", "mean": -0.79, "tensor": [[-0.94, -0.18, 0.21], [-0.17, -0.72, 0.1], [0.18, 0.1, -0.72]]}, {"site": "F6", "mean": -0.94, "tensor": [[-0.74, 0.34, 0.04], [0.34, -1.43, -0.13], [0.03, -0.11, -0.66]]}, {"site": "F7", "mean": -0.9, "tensor": [[-0.74, -0.06, -0.16], [-0.07, -0.65, -0.1], [-0.12, -0.08, -1.32]]}]}, "ground_state": {"method": "r²SCAN", "program": "dft", "energy_above_hull_meV_per_atom": 4, "magnetic_order": "none"}, "run_times": {"this_property": ["HSE06 single point (18 atoms, 12 k-points): 11 s on 16 vCPUs (Intel Xeon).", "HSE06 DFPT permittivity and Born charges with their ground state (18 atoms, 12 k-points, further k-points of its own for the field's response): 33 s on 16 vCPUs (AMD EPYC).", "Together these used 12 vCPU-minutes."]}}